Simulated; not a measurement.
{"formula": "BaP3", "space_group": "C2/m", "property": "phonon spectrum", "method": {"name": "harmonic phonons by finite displacements in r²SCAN", "program": "The DFT code for the forces and phonopy 4.13 for the interpolation, with our own scripts for the force constants and sums", "known_error": "In our tests of r²SCAN on insulators without moments, the highest optical frequency at Γ, without any longitudinal shift, was typically 1.3% from the measured one (91 crystals) and the entropy at 298 K 1.2% (62), with nine in ten within about 6 and 4%, but one soft polar mode was 30% too low."}, "notes": ["The force constants are from frozen waves at 6 distinct wavevectors, on a superlattice that is at least 11 Å across.", "The sums over the modes are given whether or not the crystal survives to each temperature, and leave out anharmonicity and thermal expansion.", "An instability between the calculated wavevectors could be missed, as could a weak one to a uniform strain.", "The Debye temperature is that of a Debye spectrum with the same mean frequency, and can lie far from the usual one, which rests on the sound waves.", "The dispersion's lines are in the reciprocal axes of the conventional cell, and run from Γ up to the wave that doubles the primitive cell. A point with * is interpolated, which is least sure for the lowest branches, and can make a real mode imaginary. Without the LO–TO splitting, its longitudinal modes may be too low at ζ = 0, and any interpolated point is less sure.", "Wavevectors q are in the reciprocal axes of the conventional cell.", "The remaining notes are on the crystal's structure and ground state.", "A crystal with this formula and space group has been made, but this one began from another, predicted structure, and needn't have the same arrangement of atoms."], "caution": "Some of these results are doubtful; see the notes after them.", "values": {"has_imaginary_modes": false, "highest_frequency_cm-1": 436, "optical_frequencies_at_gamma_cm-1": [55, 73, 86, 97, 109, 128, 149, 183, 192, 200, 231, 237, 241, 297, 332, 380, 412, 415, 418, 430, 436], "frequencies_at_zone_boundary_cm-1": {"q = (1/2, 1/2, 0)": [46, 58, 66, 67, 89, 97, 102, 122, 124, 152, 185, 199, 208, 219, 230, 252, 277, 330, 371, 404, 422, 422, 430, 433], "q = (0, 0, 1/2)": [48, 53, 64, 70, 73, 81, 100, 115, 120, 145, 185, 192, 201, 236, 236, 243, 293, 332, 383, 407, 411, 418, 433, 435], "q = (1, 0, 1/2)": [57, 67, 68, 71, 90, 97, 110, 114, 143, 147, 179, 198, 201, 214, 227, 259, 260, 344, 382, 396, 416, 419, 426, 431], "q = (1, 0, 0)": [58, 68, 73, 89, 92, 96, 103, 123, 125, 145, 173, 193, 210, 214, 224, 259, 260, 345, 382, 400, 413, 415, 428, 432], "q = (1/2, 1/2, 1/2)": [58, 65, 68, 70, 77, 93, 105, 118, 123, 159, 185, 199, 208, 217, 230, 250, 277, 330, 374, 401, 420, 423, 427, 433]}, "dispersion_cm-1": {"(ζ, 0, 0)": {"ζ = 0": [0, 0, 0, 55, 73, 86, 97, 109, 128, 149, 183, 192, 200, 231, 237, 241, 297, 333, 380, 412, 415, 418, 430, 436], "ζ = 1/4*": [28, 31, 45, 63, 73, 85, 94, 112, 127, 149, 184, 194, 199, 229, 235, 245, 293, 333, 381, 412, 414, 418, 430, 435], "ζ = 1/2*": [52, 52, 74, 74, 83, 86, 92, 114, 126, 148, 183, 196, 200, 222, 231, 249, 283, 336, 383, 409, 412, 418, 429, 433], "ζ = 3/4*": [58, 68, 72, 83, 88, 97, 99, 119, 125, 146, 177, 194, 209, 214, 227, 253, 270, 342, 383, 403, 412, 417, 429, 432], "ζ = 1": [58, 68, 73, 89, 92, 96, 103, 123, 125, 145, 173, 193, 210, 214, 224, 259, 260, 345, 382, 400, 413, 415, 428, 432]}, "(0, ζ, 0)": {"ζ = 0": [0, 0, 0, 55, 73, 86, 97, 109, 128, 149, 183, 192, 200, 231, 237, 241, 297, 333, 380, 412, 415, 418, 430, 436], "ζ = 1/4*": [20, 32, 47, 71, 71, 85, 97, 108, 131, 149, 184, 191, 205, 231, 233, 246, 291, 330, 375, 409, 416, 425, 431, 433], "ζ = 1/2*": [41, 59, 70, 73, 76, 95, 105, 108, 133, 150, 183, 191, 212, 225, 229, 252, 275, 331, 371, 404, 420, 425, 430, 432], "ζ = 3/4*": [58, 64, 72, 83, 86, 96, 109, 117, 125, 152, 177, 193, 211, 219, 225, 256, 262, 340, 377, 401, 418, 419, 429, 431], "ζ = 1": [58, 68, 73, 89, 92, 96, 103, 123, 125, 145, 173, 193, 210, 214, 224, 259, 260, 345, 382, 400, 413, 415, 428, 432]}, "(0, 0, ζ)": {"ζ = 0": [0, 0, 0, 55, 73, 86, 97, 109, 128, 149, 183, 192, 200, 231, 237, 241, 297, 333, 380, 412, 415, 418, 430, 436], "ζ = 1/8*": [19, 21, 32, 55, 72, 85, 96, 111, 127, 148, 184, 192, 201, 232, 237, 242, 296, 332, 381, 412, 415, 418, 431, 435], "ζ = 1/4*": [34, 40, 56, 59, 70, 83, 93, 115, 125, 146, 184, 192, 201, 234, 237, 242, 295, 332, 382, 410, 413, 418, 433, 435], "ζ = 3/8*": [44, 54, 56, 70, 72, 84, 93, 116, 122, 146, 185, 192, 201, 235, 236, 243, 293, 332, 382, 408, 412, 418, 434, 434], "ζ = 1/2": [48, 53, 64, 70, 73, 81, 100, 115, 120, 145, 185, 192, 201, 236, 236, 243, 293, 332, 383, 407, 411, 418, 433, 435]}}, "density_of_states": {"bin_width_cm-1": 25, "percent_of_modes": [0, 2, 13, 11, 8, 5, 2, 9, 7, 7, 4, 3, 0, 4, 2, 3, 12, 9]}, "mean_frequency_cm-1": 221, "mean_frequency_by_element_cm-1": {"Ba": 84, "P": 266}, "debye_temperature_of_the_mean_frequency_K": 423, "widest_gap_cm-1": 32, "branch_groups": [{"branches": 10, "range_cm-1": [0, 159], "kinetic_energy_percent": {"Ba": 57, "P": 43}}, {"branches": 7, "range_cm-1": [173, 297], "kinetic_energy_percent": {"P": 96}}, {"branches": 1, "range_cm-1": [329, 345], "kinetic_energy_percent": {"P": 100}}, {"branches": 1, "range_cm-1": [371, 383], "kinetic_energy_percent": {"P": 100}}, {"branches": 5, "range_cm-1": [396, 436], "kinetic_energy_percent": {"P": 100}}], "zero_point_energy_meV_per_atom": 41.0, "vibrational_free_energy_meV_per_atom": {"50 K": 40, "100 K": 37, "200 K": 20, "298 K": -7, "600 K": -130, "1000 K": -352}, "vibrational_entropy_J_per_K_mol_atoms": {"50 K": 3.8, "100 K": 10.5, "200 K": 21.9, "298 K": 30.3, "600 K": 46.7, "1000 K": 59.2}, "isochoric_heat_capacity_J_per_K_mol_atoms": {"50 K": 6.7, "100 K": 13.0, "200 K": 19.7, "298 K": 22.2, "600 K": 24.2, "1000 K": 24.7}, "isochoric_specific_heat_at_298_K_J_per_g_K": 0.385, "mean_on_site_force_constant_N_per_m": {"Ba": 68, "P": 156}, "rms_displacement_along_one_axis_at_298_K_Å": {"Ba": 0.108, "P": 0.102}, "rms_displacement_along_one_axis_at_0_K_Å": {"Ba": 0.041, "P": 0.053}, "rms_displacement_by_axis_at_298_K_Å": {"Ba": {"a": 0.094, "b": 0.116, "c": 0.109}, "P": {"a": 0.1, "b": 0.096, "c": 0.109}}}, "structure": {"cell": {"a": 9.752, "b": 7.433, "c": 5.946, "beta": 113.72}, "sites": [["Ba", "4i", 0.1615, 0, 0.3522], ["P", "4i", 0.4787, 0, 0.1759], ["P", "8j", 0.1412, 0.2482, 0.8345]], "relaxed_in": "r²SCAN", "starting_structure": "a calculated one from the Alexandria database"}, "ground_state": {"method": "r²SCAN", "program": "dft", "energy_above_hull_meV_per_atom": 34, "magnetic_order": "none"}, "notes_on_the_results": {"notes": ["With so small a gap the electrons are smeared by 0.15 eV, as a metal's are, which can put some of them across it.", "The band gap in r²SCAN is too small for Born charges, so the LO–TO splitting is left out near Γ, and the top of each band of modes may be too low. So may the highest frequency, and any gap between the bands may be too wide or not be real.", "The zone's boundary is listed only where a wave doubles the cell. The softest mode there has 86% of its kinetic energy on Ba and 14% on P. Ba moves furthest.", "The remaining notes are on the crystal's structure and ground state.", "The crystal lies 34 meV per atom above another structure of this formula, one from the Materials Project in space group C2/m too but with its atoms arranged differently.", "In r²SCAN, a gap as narrow as this crystal's is often half the real one, or less."]}, "run_times": {"this_property": ["r²SCAN single point, 60 runs: from 9 s (8 atoms, 576 k-points) to 63 s (16 atoms, 288 k-points) on 16 vCPUs, summing to 34 min.", "phonopy, phonon spectrum and thermal properties from given force constants (8 atoms): 1 s on 4 vCPUs (Intel Xeon).", "phonopy, phonon density of states from given force constants (8 atoms): 1 s on 4 vCPUs (Intel Xeon).", "phonopy, phonon dispersion from given force constants (8 atoms): 1 s on 4 vCPUs (Intel Xeon).", "Together these used 9.0 vCPU-hours."]}}